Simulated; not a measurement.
{"material": "amorphous Dy₀.₈Al₀.₂O₁.₀₉N₀.₂₇ on InGaAs₂", "family": "amorphous insulators on silicon, germanium and other cubic channels", "design": {"channel": "InGaAs2", "host": "Dy", "guest": "Al", "share": 0.2, "nitrogen": 0.2}, "what": "one periodic stack of amorphous Dy₀.₈Al₀.₂O₁.₀₉N₀.₂₇ and InGaAs₂(001), with two interfaces", "formula": "Al12Dy48Ga24In24As40N18O75", "method": "A stack is periodic, with two abrupt interfaces on InGaAs₂(001), and has no native oxide, interlayer, hydrogen or fixed charge. Both of the channel's faces end in Ga and In. The insulator has just enough extra anions to take the electrons of the faces' cut bonds. The channel is an unstrained, ordered cell of eight atoms, and not a random alloy. The insulator was melted and quenched between the faces by the learned potential PET-MAD, with every mass set to 25 u, under restraints that keep the channel whole, its back bonds free of anions, the anions apart and the film unpolarised. Then r²SCAN relaxed it for up to about eight steps at one k-point, with the channel's inner planes held, and lined up the two sides by the potentials at their atoms. The insulator's edges are medians over 6 cells of the glass alone, which PET-MAD quenched and r²SCAN relaxed. They are from PBE0 with 1/ε∞ of exact exchange, in one snapshot of PET-MAD's zero-point and 300 K vibrations. The channel's edges are HSE06's at r²SCAN's lattice, with the valence edge raised as spin–orbit coupling raises r²SCAN's. The code is our DFT code, but for the channel's lattice and spin–orbit shift and the glass's ε∞, which are VASP's.", "check_against_measurements": {"summary": "This method failed its check, against internal photoemission from one group on 12 channels and photoemission from seven groups on silicon. Between channels, a change in the insulator's conduction edge over the channel's valence edge was 0.68 eV off (root mean square), where 0.5 was allowed and predicting no change gives 0.70. A change of insulator was 0.69 eV off for electrons, against 0.64, and 0.87 for holes, against 0.92. Without silica, both were about twice as far off as predicting no change. Against internal photoemission, the conduction edges of insulators other than silica lay 0.5 eV too low on silicon, on average, and 0.5 eV too high on germanium. Barriers for holes were 0.7 eV too high on average, and Al₂O₃'s and HfO₂'s on silicon 0.9 to 2.3 eV too high. Nine of the alloy channels weren't compared, SiGe among them. The channel's gap, which the barrier for electrons subtracts, is unchecked, as are the density, the permittivity and the bonds.", "properties": {}}, "known_limit": "Where our DFT code holds a lanthanide's 4f shell in the core, it uses pslibrary's PAW files with an added f projector. That projector was set by agreement with VASP, so a repeat in VASP isn't wholly independent.", "caveats": ["The potential feels no long-range field, and it sets where the ions near the interface end up, and so the interface's dipole. Melting eight pairs again in r²SCAN moved their mean barriers by up to 0.7 eV, and the standard errors leave that out.", "A stack has a gap if r²SCAN gives it over 0.3 eV at its one k-point. The others are averaged in, and the mean is unsound if they are the majority.", "The learned potential treated Dy as Y. DFT has Dy with its 4f shell in the core, so the edges leave out any 4f levels.", "By our own rule, a cell is partly crystallised if its cations' strongest Bragg peak is over half a perfect crystal's. Glassy ones have 0.15 to 0.4 of it, and some lie between.", "The hybrid's gaps of these glasses can miss those of real films by about 2 eV either way. Silica's is 9.9 eV against a measured 8.9 (Afanas'ev and Stesmans, 2000)."], "this_stack": {"electron_barrier_ev": 2.583, "hole_barrier_ev": 0.954, "r2scan_gap_at_one_k_point_ev": 1.013}, "mean_of_all_stacks": {"electron_barrier_ev": 2.223, "hole_barrier_ev": 1.313, "percent_with_a_gap": 100.0}, "partly_crystallised": false, "strongest_bragg_peak_of_the_cations": 0.206, "mean_atom_of_the_channel_faces": {"bonds_to_insulator_anions": 2.0, "bonds_to_insulator_cations": 0.125, "bonds_along_the_face": 0.0, "share_with_under_four_bonds": 0.125}, "largest_force_left_ev_angstrom": 0.147, "quench_ps": 13.8, "structure_from_learned_potential": {"lattice_angstrom": [[11.782, 0.0, 0.0], [0.0, 11.782, 0.0], [0.0, 0.0, 33.13]], "sites_fractional": [["Ga", 0.9849, 0.9994, 0.4436], ["In", 0.2599, 0.2651, 0.4311], ["Ga", 0.0003, 0.4877, 0.4562], ["In", 0.2684, 0.7646, 0.4451], ["Ga", 0.5008, 0.9621, 0.45], ["In", 0.7933, 0.2797, 0.4546], ["Ga", 0.4984, 0.4965, 0.4374], ["In", 0.7959, 0.7807, 0.444], ["As", 0.1025, 0.3812, 0.3993], ["As", 0.3998, 0.1177, 0.4016], ["As", 0.1129, 0.8743, 0.402], ["As", 0.3864, 0.6309, 0.3977], ["As", 0.6302, 0.3669, 0.4042], ["As", 0.8882, 0.1398, 0.3999], ["As", 0.6235, 0.8638, 0.4015], ["As", 0.9076, 0.6279, 0.4035], ["Ga", 0.9994, 0.2502, 0.3529], ["In", 0.2494, 0.0006, 0.3572], ["Ga", 0.0064, 0.7515, 0.355], ["In", 0.2491, 0.5029, 0.3554], ["Ga", 0.5064, 0.2504, 0.356], ["In", 0.7507, 0.0041, 0.3573], ["Ga", 0.5037, 0.7507, 0.3543], ["In", 0.7589, 0.5068, 0.3588], ["As", 0.1151, 0.125, 0.3112], ["As", 0.385, 0.375, 0.3112], ["As", 0.1151, 0.625, 0.3112], ["As", 0.385, 0.875, 0.3112], ["As", 0.6151, 0.125, 0.3112], ["As", 0.885, 0.375, 0.3112], ["As", 0.6151, 0.625, 0.3112], ["As", 0.885, 0.875, 0.3112], ["Ga", 0.0, 0.0, 0.2667], ["In", 0.25, 0.25, 0.2667], ["Ga", 0.0, 0.5, 0.2667], ["In", 0.25, 0.75, 0.2667], ["Ga", 0.5, 0.0, 0.2667], ["In", 0.75, 0.25, 0.2667], ["Ga", 0.5, 0.5, 0.2667], ["In", 0.75, 0.75, 0.2667], ["As", 0.1151, 0.375, 0.2223], ["As", 0.385, 0.125, 0.2223], ["As", 0.1151, 0.875, 0.2223], ["As", 0.385, 0.625, 0.2223], ["As", 0.6151, 0.375, 0.2223], ["As", 0.885, 0.125, 0.2223], ["As", 0.6151, 0.875, 0.2223], ["As", 0.885, 0.625, 0.2223], ["Ga", 0.0, 0.25, 0.1778], ["In", 0.25, 0.0, 0.1778], ["Ga", 0.0, 0.75, 0.1778], ["In", 0.25, 0.5, 0.1778], ["Ga", 0.5, 0.25, 0.1778], ["In", 0.75, 0.0, 0.1778], ["Ga", 0.5, 0.75, 0.1778], ["In", 0.75, 0.5, 0.1778], ["As", 0.1151, 0.125, 0.1334], ["As", 0.385, 0.375, 0.1334], ["As", 0.1151, 0.625, 0.1334], ["As", 0.385, 0.875, 0.1334], ["As", 0.6151, 0.125, 0.1334], ["As", 0.885, 0.375, 0.1334], ["As", 0.6151, 0.625, 0.1334], ["As", 0.885, 0.875, 0.1334], ["Ga", 0.9969, 0.0013, 0.0886], ["In", 0.2489, 0.2532, 0.0896], ["Ga", 0.9927, 0.5075, 0.09], ["In", 0.2468, 0.7543, 0.0864], ["Ga", 0.496, 0.002, 0.0897], ["In", 0.7434, 0.2626, 0.0879], ["Ga", 0.4966, 0.5072, 0.0868], ["In", 0.749, 0.7538, 0.0889], ["As", 0.1152, 0.3919, 0.0457], ["As", 0.3826, 0.1268, 0.0456], ["As", 0.1186, 0.8909, 0.039], ["As", 0.3797, 0.6313, 0.039], ["As", 0.617, 0.395, 0.0393], ["As", 0.8773, 0.1297, 0.0453], ["As", 0.6222, 0.8909, 0.0452], ["As", 0.8856, 0.6348, 0.0412], ["Ga", 0.0265, 0.2352, 0.0117], ["In", 0.2245, 0.0524, 0.995], ["Ga", 0.0006, 0.7679, 0.9974], ["In", 0.2689, 0.4738, 0.9949], ["Ga", 0.4957, 0.2539, 0.0007], ["In", 0.7175, 0.0474, 0.9971], ["Ga", 0.5053, 0.7712, 0.0025], ["In", 0.7248, 0.5527, 0.9924], ["N", 0.6983, 0.9604, 0.7018], ["Dy", 0.4878, 0.1906, 0.7493], ["Dy", 0.2313, 0.3362, 0.6967], ["N", 0.771, 0.9725, 0.7976], ["Al", 0.1421, 0.8847, 0.7849], ["O", 0.0921, 0.4185, 0.4976], ["O", 0.0151, 0.8493, 0.8112], ["Dy", 0.2551, 0.5333, 0.8737], ["O", 0.9917, 0.8326, 0.6631], ["Dy", 0.3126, 0.2407, 0.5751], ["O", 0.5736, 0.6001, 0.8797], ["Al", 0.6754, 0.2213, 0.9241], ["Dy", 0.0462, 0.2061, 0.5129], ["Dy", 0.5241, 0.2845, 0.8518], ["Dy", 0.2541, 0.2774, 0.9285], ["Dy", 0.0848, 0.9509, 0.5986], ["Dy", 0.5569, 0.0098, 0.573], ["O", 0.4851, 0.2857, 0.6064], ["N", 0.9976, 0.2337, 0.8063], ["Al", 0.6354, 0.9694, 0.651], ["O", 0.1684, 0.0302, 0.8018], ["O", 0.4053, 0.2294, 0.6918], ["Dy", 0.8119, 0.8025, 0.6779], ["O", 0.1107, 0.9651, 0.9048], ["O", 0.6178, 0.8762, 0.9008], ["Dy", 0.985, 0.2629, 0.7377], ["Al", 0.7477, 0.0449, 0.4943], ["N", 0.5969, 0.1583, 0.9696], ["O", 0.9903, 0.0747, 0.6339], ["Al", 0.2381, 0.0378, 0.8952], ["O", 0.2129, 0.9302, 0.6516], ["Dy", 0.9962, 0.6738, 0.6179], ["O", 0.8161, 0.6343, 0.6357], ["O", 0.2053, 0.1747, 0.8752], ["O", 0.6637, 0.0979, 0.6221], ["O", 0.6316, 0.365, 0.9109], ["Dy", 0.3264, 0.5567, 0.6067], ["Dy", 0.4784, 0.7245, 0.5219], ["O", 0.2437, 0.2195, 0.6343], ["O", 0.8321, 0.2994, 0.6368], ["Dy", 0.9588, 0.0458, 0.8022], ["O", 0.4448, 0.86, 0.962], ["Dy", 0.8874, 0.4602, 0.6675], ["O", 0.1703, 0.4526, 0.9355], ["O", 0.1008, 0.6356, 0.8777], ["Dy", 0.351, 0.8335, 0.6166], ["Al", 0.3634, 0.4555, 0.7918], ["O", 0.3133, 0.0881, 0.9402], ["Dy", 0.057, 0.2372, 0.6224], ["Dy", 0.5637, 0.6111, 0.8114], ["Dy", 0.4868, 0.4683, 0.9306], ["Dy", 0.9543, 0.0744, 0.9299], ["O", 0.8449, 0.8172, 0.8715], ["O", 0.4192, 0.1049, 0.5416], ["O", 0.4383, 0.3595, 0.5342], ["O", 0.1567, 0.1576, 0.7105], ["O", 0.3655, 0.6082, 0.9186], ["N", 0.975, 0.7465, 0.9445], ["O", 0.8431, 0.9473, 0.4665], ["Dy", 0.7131, 0.21, 0.6752], ["O", 0.6779, 0.3879, 0.5521], ["O", 0.361, 0.9678, 0.8753], ["O", 0.4892, 0.8415, 0.5715], ["Dy", 0.5215, 0.8689, 0.7207], ["O", 0.5979, 0.3591, 0.6798], ["N", 0.388, 0.3503, 0.9744], ["O", 0.6307, 0.7013, 0.6896], ["O", 0.6205, 0.7606, 0.7732], ["Dy", 0.8021, 0.2611, 0.571], ["Dy", 0.816, 0.7857, 0.8017], ["N", 0.8295, 0.1764, 0.5057], ["Dy", 0.6129, 0.676, 0.6192], ["Dy", 0.0373, 0.0128, 0.6949], ["O", 0.2523, 0.4099, 0.8233], ["O", 0.1273, 0.3815, 0.7505], ["Dy", 0.323, 0.0619, 0.6815], ["O", 0.1741, 0.6415, 0.4786], ["Al", 0.2999, 0.6983, 0.7731], ["O", 0.0271, 0.5985, 0.6853], ["O", 0.7121, 0.97, 0.5386], ["O", 0.218, 0.4072, 0.5661], ["N", 0.8681, 0.4193, 0.7314], ["O", 0.5574, 0.5736, 0.482], ["O", 0.3998, 0.1886, 0.8091], ["Dy", 0.0289, 0.5364, 0.7474], ["O", 0.087, 0.0403, 0.4828], ["Dy", 0.7293, 0.996, 0.8626], ["O", 0.6009, 0.6793, 0.9673], ["O", 0.3619, 0.4419, 0.7398], ["O", 0.8149, 0.9636, 0.9518], ["O", 0.507, 0.4219, 0.8059], ["O", 0.3647, 0.4395, 0.6593], ["Dy", 0.3534, 0.0015, 0.8074], ["O", 0.8564, 0.4424, 0.4746], ["N", 0.3885, 0.8782, 0.4791], ["N", 0.0998, 0.1696, 0.9692], ["O", 0.3623, 0.6042, 0.8096], ["Al", 0.7549, 0.0477, 0.7469], ["N", 0.4199, 0.0159, 0.7433], ["O", 0.429, 0.6793, 0.6443], ["O", 0.1694, 0.6584, 0.7519], ["O", 0.0463, 0.5718, 0.5655], ["Dy", 0.2865, 0.4814, 0.506], ["N", 0.476, 0.953, 0.6514], ["Dy", 0.0352, 0.8096, 0.8798], ["O", 0.273, 0.8251, 0.7997], ["O", 0.3871, 0.3713, 0.8894], ["N", 0.6061, 0.1329, 0.8836], ["Dy", 0.1839, 0.2395, 0.8122], ["O", 0.2299, 0.8845, 0.5593], ["O", 0.3862, 0.3903, 0.4553], ["Dy", 0.744, 0.5031, 0.8755], ["Dy", 0.7793, 0.7837, 0.9309], ["Al", 0.6868, 0.6665, 0.7374], ["Al", 0.0697, 0.4326, 0.5523], ["Dy", 0.8831, 0.2736, 0.8573], ["Dy", 0.1496, 0.7498, 0.6907], ["Dy", 0.0018, 0.5498, 0.9243], ["O", 0.7048, 0.8553, 0.6217], ["Dy", 0.486, 0.7454, 0.9112], ["Dy", 0.1483, 0.7179, 0.5398], ["N", 0.9084, 0.084, 0.7354], ["N", 0.9848, 0.8102, 0.5716], ["Dy", 0.8007, 0.8136, 0.555], ["Dy", 0.7207, 0.5484, 0.5122], ["O", 0.8269, 0.2163, 0.9252], ["N", 0.9809, 0.3126, 0.5649], ["O", 0.83, 0.7094, 0.7385], ["O", 0.2699, 0.2117, 0.493], ["O", 0.6584, 0.6786, 0.5548], ["O", 0.3946, 0.7146, 0.7322], ["Dy", 0.2611, 0.0127, 0.5136], ["O", 0.8135, 0.706, 0.4992], ["N", 0.6768, 0.194, 0.7448], ["O", 0.7999, 0.583, 0.9357], ["O", 0.0502, 0.3588, 0.6708], ["Dy", 0.4938, 0.0221, 0.9243], ["O", 0.5995, 0.0732, 0.4766], ["O", 0.614, 0.5405, 0.7478], ["O", 0.9218, 0.4417, 0.8816], ["O", 0.1253, 0.8886, 0.7332], ["Dy", 0.4651, 0.5615, 0.7014], ["Al", 0.4676, 0.3269, 0.6571], ["Dy", 0.4629, 0.2265, 0.49], ["N", 0.3297, 0.6324, 0.5439], ["Dy", 0.7088, 0.3796, 0.7655], ["O", 0.1948, 0.695, 0.6241], ["O", 0.15, 0.1216, 0.5607], ["O", 0.5179, 0.5209, 0.5972], ["Al", 0.5388, 0.3932, 0.5728], ["O", 0.7491, 0.6104, 0.821], ["O", 0.8998, 0.0767, 0.8666], ["O", 0.7265, 0.348, 0.8324]]}, "structure_after_r2scan": {"lattice_angstrom": [[11.782, 0.0, 0.0], [0.0, 11.782, 0.0], [0.0, 0.0, 33.13]], "sites_fractional": [["Ga", 0.9782, 0.9901, 0.445], ["In", 0.2591, 0.2545, 0.4311], ["Ga", 0.0213, 0.4948, 0.4631], ["In", 0.257, 0.747, 0.4463], ["Ga", 0.4902, 0.9454, 0.451], ["In", 0.803, 0.2812, 0.4574], ["Ga", 0.4951, 0.4817, 0.4386], ["In", 0.7883, 0.7729, 0.443], ["As", 0.103, 0.3785, 0.4015], ["As", 0.399, 0.1091, 0.4009], ["As", 0.1076, 0.8661, 0.4027], ["As", 0.3844, 0.6213, 0.399], ["As", 0.6331, 0.3613, 0.4047], ["As", 0.8905, 0.1389, 0.4012], ["As", 0.6174, 0.8595, 0.4011], ["As", 0.9046, 0.6232, 0.4031], ["Ga", 0.0005, 0.2506, 0.3541], ["In", 0.2452, 0.9957, 0.3579], ["Ga", 0.9992, 0.7464, 0.3551], ["In", 0.2455, 0.4977, 0.3561], ["Ga", 0.5058, 0.2473, 0.3571], ["In", 0.7496, 0.0039, 0.3588], ["Ga", 0.4994, 0.7467, 0.355], ["In", 0.7563, 0.5053, 0.3594], ["As", 0.1151, 0.125, 0.3112], ["As", 0.385, 0.375, 0.3112], ["As", 0.1151, 0.625, 0.3112], ["As", 0.385, 0.875, 0.3112], ["As", 0.6151, 0.125, 0.3112], ["As", 0.885, 0.375, 0.3112], ["As", 0.6151, 0.625, 0.3112], ["As", 0.885, 0.875, 0.3112], ["Ga", 0.0, 0.0, 0.2667], ["In", 0.25, 0.25, 0.2667], ["Ga", 0.0, 0.5, 0.2667], ["In", 0.25, 0.75, 0.2667], ["Ga", 0.5, 0.0, 0.2667], ["In", 0.75, 0.25, 0.2667], ["Ga", 0.5, 0.5, 0.2667], ["In", 0.75, 0.75, 0.2667], ["As", 0.1151, 0.375, 0.2223], ["As", 0.385, 0.125, 0.2223], ["As", 0.1151, 0.875, 0.2223], ["As", 0.385, 0.625, 0.2223], ["As", 0.6151, 0.375, 0.2223], ["As", 0.885, 0.125, 0.2223], ["As", 0.6151, 0.875, 0.2223], ["As", 0.885, 0.625, 0.2223], ["Ga", 0.0, 0.25, 0.1778], ["In", 0.25, 0.0, 0.1778], ["Ga", 0.0, 0.75, 0.1778], ["In", 0.25, 0.5, 0.1778], ["Ga", 0.5, 0.25, 0.1778], ["In", 0.75, 0.0, 0.1778], ["Ga", 0.5, 0.75, 0.1778], ["In", 0.75, 0.5, 0.1778], ["As", 0.1151, 0.125, 0.1334], ["As", 0.385, 0.375, 0.1334], ["As", 0.1151, 0.625, 0.1334], ["As", 0.385, 0.875, 0.1334], ["As", 0.6151, 0.125, 0.1334], ["As", 0.885, 0.375, 0.1334], ["As", 0.6151, 0.625, 0.1334], ["As", 0.885, 0.875, 0.1334], ["Ga", 0.9964, 0.9995, 0.0882], ["In", 0.2466, 0.2561, 0.0882], ["Ga", 0.9964, 0.5023, 0.089], ["In", 0.2474, 0.7517, 0.0864], ["Ga", 0.4954, 0.001, 0.0902], ["In", 0.7447, 0.2599, 0.0876], ["Ga", 0.4971, 0.5028, 0.0868], ["In", 0.7506, 0.7515, 0.0893], ["As", 0.1174, 0.3938, 0.0415], ["As", 0.3757, 0.1185, 0.0467], ["As", 0.1115, 0.8802, 0.0389], ["As", 0.3784, 0.6231, 0.0403], ["As", 0.6111, 0.3829, 0.0394], ["As", 0.8755, 0.1246, 0.0449], ["As", 0.6201, 0.8864, 0.0469], ["As", 0.8805, 0.6253, 0.0422], ["Ga", 0.0255, 0.2303, 0.0111], ["In", 0.2178, 0.04, 0.9965], ["Ga", 0.9942, 0.7518, 0.9974], ["In", 0.2756, 0.4786, 0.9867], ["Ga", 0.4885, 0.237, 0.0008], ["In", 0.7153, 0.0351, 0.9973], ["Ga", 0.5048, 0.7613, 0.0059], ["In", 0.7201, 0.539, 0.994], ["N", 0.6908, 0.9265, 0.7046], ["Dy", 0.4762, 0.1673, 0.7515], ["Dy", 0.2182, 0.3127, 0.6995], ["N", 0.7599, 0.9507, 0.7992], ["Al", 0.132, 0.8553, 0.7862], ["O", 0.0966, 0.3901, 0.5013], ["O", 0.0047, 0.8213, 0.8125], ["Dy", 0.2504, 0.5092, 0.8751], ["O", 0.9868, 0.8095, 0.6622], ["Dy", 0.3129, 0.2165, 0.5779], ["O", 0.5575, 0.5718, 0.8824], ["Al", 0.6689, 0.1959, 0.9247], ["Dy", 0.0473, 0.1905, 0.5139], ["Dy", 0.5157, 0.2564, 0.8524], ["Dy", 0.2456, 0.2562, 0.9303], ["Dy", 0.0736, 0.9102, 0.6054], ["Dy", 0.5494, 0.9852, 0.5767], ["O", 0.4855, 0.2682, 0.6085], ["N", 0.9894, 0.2083, 0.8082], ["Al", 0.6285, 0.9454, 0.6545], ["O", 0.1592, 0.0017, 0.8035], ["O", 0.4059, 0.2045, 0.6923], ["Dy", 0.8045, 0.7757, 0.6799], ["O", 0.1041, 0.9419, 0.9075], ["O", 0.6082, 0.8497, 0.9025], ["Dy", 0.9744, 0.241, 0.7407], ["Al", 0.7389, 0.0333, 0.495], ["N", 0.589, 0.14, 0.9703], ["O", 0.989, 0.0496, 0.6353], ["Al", 0.2308, 0.0151, 0.8975], ["O", 0.2091, 0.9006, 0.656], ["Dy", 0.9834, 0.6454, 0.6189], ["O", 0.8054, 0.6099, 0.638], ["O", 0.196, 0.151, 0.8773], ["O", 0.6521, 0.0736, 0.6258], ["O", 0.6289, 0.3381, 0.9103], ["Dy", 0.3147, 0.5369, 0.6075], ["Dy", 0.4687, 0.7011, 0.5228], ["O", 0.2464, 0.1897, 0.6371], ["O", 0.8041, 0.2872, 0.6371], ["Dy", 0.9501, 0.02, 0.8037], ["O", 0.4386, 0.8417, 0.9648], ["Dy", 0.8818, 0.4328, 0.6682], ["O", 0.1614, 0.4305, 0.933], ["O", 0.0968, 0.614, 0.8792], ["Dy", 0.3446, 0.8101, 0.6187], ["Al", 0.354, 0.4268, 0.7943], ["O", 0.307, 0.067, 0.9419], ["Dy", 0.0631, 0.2069, 0.6219], ["Dy", 0.5533, 0.5862, 0.8128], ["Dy", 0.4855, 0.4371, 0.9306], ["Dy", 0.9483, 0.0514, 0.932], ["O", 0.8372, 0.7951, 0.8733], ["O", 0.4128, 0.0814, 0.5431], ["O", 0.4331, 0.3344, 0.5357], ["O", 0.1492, 0.1375, 0.714], ["O", 0.3545, 0.5759, 0.9292], ["N", 0.9689, 0.7244, 0.9451], ["O", 0.8341, 0.9399, 0.465], ["Dy", 0.6798, 0.2049, 0.6737], ["O", 0.6727, 0.3729, 0.5522], ["O", 0.3529, 0.9462, 0.877], ["O", 0.4818, 0.8161, 0.5727], ["Dy", 0.5159, 0.8397, 0.7241], ["O", 0.5735, 0.3629, 0.6808], ["N", 0.3796, 0.332, 0.975], ["O", 0.6232, 0.6734, 0.6916], ["O", 0.6159, 0.7346, 0.7749], ["Dy", 0.7961, 0.2451, 0.5718], ["Dy", 0.8049, 0.7627, 0.8033], ["N", 0.8215, 0.1651, 0.5056], ["Dy", 0.6043, 0.6527, 0.6212], ["Dy", 0.0322, 0.994, 0.6981], ["O", 0.2429, 0.3815, 0.8258], ["O", 0.1119, 0.3681, 0.7503], ["Dy", 0.3217, 0.0361, 0.6833], ["O", 0.1333, 0.6119, 0.4779], ["Al", 0.2917, 0.6702, 0.7749], ["O", 0.0182, 0.5766, 0.6861], ["O", 0.7056, 0.9585, 0.5399], ["O", 0.2158, 0.3816, 0.5703], ["N", 0.8581, 0.396, 0.7322], ["O", 0.552, 0.5563, 0.4837], ["O", 0.3884, 0.162, 0.8114], ["Dy", 0.0134, 0.5207, 0.7485], ["O", 0.0792, 0.0208, 0.4855], ["Dy", 0.7236, 0.9703, 0.8646], ["O", 0.6023, 0.6701, 0.9703], ["O", 0.3551, 0.4088, 0.7422], ["O", 0.8091, 0.9403, 0.9537], ["O", 0.4985, 0.3972, 0.8083], ["O", 0.3449, 0.4189, 0.6599], ["Dy", 0.3438, 0.9741, 0.8089], ["O", 0.8689, 0.4442, 0.4768], ["N", 0.3782, 0.8589, 0.48], ["N", 0.0948, 0.1561, 0.9696], ["O", 0.3499, 0.5758, 0.8124], ["Al", 0.7464, 0.0256, 0.7469], ["N", 0.4138, 0.9903, 0.745], ["O", 0.4185, 0.6553, 0.6461], ["O", 0.1617, 0.6356, 0.7524], ["O", 0.0406, 0.546, 0.5668], ["Dy", 0.2859, 0.4466, 0.5095], ["N", 0.4685, 0.93, 0.6521], ["Dy", 0.028, 0.7883, 0.8809], ["O", 0.2639, 0.7975, 0.8011], ["O", 0.382, 0.3459, 0.8902], ["N", 0.6003, 0.1068, 0.8847], ["Dy", 0.1763, 0.2102, 0.8149], ["O", 0.2168, 0.8623, 0.5619], ["O", 0.3861, 0.3731, 0.4563], ["Dy", 0.736, 0.4769, 0.8768], ["Dy", 0.7721, 0.7618, 0.9325], ["Al", 0.6806, 0.6389, 0.7391], ["Al", 0.0681, 0.4071, 0.5555], ["Dy", 0.875, 0.2473, 0.859], ["Dy", 0.1411, 0.7269, 0.6914], ["Dy", 0.9955, 0.5267, 0.9243], ["O", 0.6949, 0.8324, 0.6233], ["Dy", 0.4825, 0.7168, 0.9173], ["Dy", 0.133, 0.695, 0.5414], ["N", 0.9018, 0.0588, 0.7379], ["N", 0.9714, 0.7812, 0.5726], ["Dy", 0.7866, 0.7967, 0.5571], ["Dy", 0.7175, 0.535, 0.5126], ["O", 0.8196, 0.1891, 0.9276], ["N", 0.9759, 0.2894, 0.5672], ["O", 0.8242, 0.6816, 0.7406], ["O", 0.2654, 0.1918, 0.4918], ["O", 0.6559, 0.6559, 0.5573], ["O", 0.3946, 0.6827, 0.7368], ["Dy", 0.2502, 0.9916, 0.5171], ["O", 0.7927, 0.7013, 0.4985], ["N", 0.6647, 0.1726, 0.7432], ["O", 0.7918, 0.5594, 0.9366], ["O", 0.0419, 0.3308, 0.6696], ["Dy", 0.486, 0.9972, 0.9251], ["O", 0.589, 0.0553, 0.4774], ["O", 0.6075, 0.5147, 0.7509], ["O", 0.9131, 0.4168, 0.8827], ["O", 0.1113, 0.8624, 0.7349], ["Dy", 0.4612, 0.5299, 0.7033], ["Al", 0.4497, 0.3109, 0.6578], ["Dy", 0.4562, 0.2, 0.4914], ["N", 0.3145, 0.6099, 0.5409], ["Dy", 0.7016, 0.3542, 0.7671], ["O", 0.1832, 0.6758, 0.6227], ["O", 0.1526, 0.1102, 0.5615], ["O", 0.5022, 0.5047, 0.5951], ["Al", 0.5343, 0.3758, 0.5734], ["O", 0.7372, 0.5886, 0.8244], ["O", 0.8941, 0.0506, 0.8688], ["O", 0.7215, 0.3232, 0.833]]}, "definitions": "The barrier for holes is the channel's valence edge less the insulator's, and that for electrons is the insulator's conduction edge less the channel's. By our own rule, the glass's valence edge passes over one filled level for every 20 anions, which in oxides usually puts it 0.2 to 0.7 eV under the highest, and with nitrogen can put it further. Its conduction edge passes over up to as many empty levels that are spread over fewer than ten atoms.", "run_times": ["r²SCAN and HSE06 on the channel's crystal in our DFT code (8 atoms): 279 s on 16 vCPUs (AMD EPYC).", "melt, quench and vibrations of the glass with PET-MAD, 6 runs (104 atoms): 2,412 to 2,528 s each on 4 vCPUs (AMD EPYC).", "r²SCAN relaxation of the glass in our DFT code, 6 runs (104 atoms): 136 to 326 s each on 16 vCPUs (AMD EPYC, Intel Xeon).", "levels of the glass in our DFT code, once with HSE06 and twice with dielectric-dependent PBE0, 6 runs (104 atoms): 237 to 625 s each on 16 vCPUs (AMD EPYC, Intel Xeon).", "melt and quench of the insulator on the channel with PET-MAD, 10 runs (241 atoms): 573 to 3,084 s each on 16 vCPUs (AMD EPYC, Intel Xeon).", "r²SCAN relaxation of the stack in our DFT code, 10 runs (241 atoms): 397 to 1,240 s each on 16 vCPUs (AMD EPYC, Intel Xeon)."]}